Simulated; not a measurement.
{"property": "XPS core-level shifts at a defect", "host": "zircon, ZrSiO₄", "formula": "ZrSiO4", "space_group": "I4_1/amd", "defect": "a vacancy of O", "symbol": "v_O(0)", "charge": 0, "series": ["Core-level shifts of the host's atoms around native defects in zircon, ZrSiO₄"], "method": "Every value is calculated by DFT, and not measured, in the plane-wave PAW program VASP 6.6.1. The cell has 180 sites, on a lattice from r²SCAN in our DFT code, with one mean-value k-point, a cutoff of 410 eV and the PAW files O, Si_GW and Zr_sv. The start is the lowest state of this charge in an earlier search of many sites, shapes and spins, in r²SCAN and HSE06. Its relaxation is in the meta-GGA r²SCAN, as a closed shell. That state's bonds, charges and core levels are used to choose at most three atoms, within 5.5 Å of the defect. On that structure, r²SCAN, the screened hybrid HSE06 and the GGA PBEsol give each one's binding energy as the difference of two total energies (ΔSCF), without and with a whole core hole. Its electron leaves the cell, the valence electrons relax, and the atoms and the other core electrons are held. The hole has no spin, and there is no spin–orbit coupling. Such an energy holds a constant of the PAW file, so only its shift is given, from a reference in the same supercell. Our own code aligns each cell with the perfect one by its far atoms' core levels, and takes out the potential of a charged defect's images, as Kumagai and Oba's point charges (Phys. Rev. B 89, 195205) in the crystal's calculated static permittivity. Bader charges are from critic2, with the smooth valence density summed in the whole density's basins, so they can differ from all-electron ones. The warm-ups start from neutral atoms' density, which in a charged cell draws a harmless warning from VASP's mixer (BRMIX).", "definitions": "A positive shift is to a higher binding energy. It's that between two peaks of one sample, with one Fermi level, in the limit of few defects. A defect that moves the Fermi level also moves all the peaks together, which isn't counted. A charged defect's own potential is counted, with no screening by free carriers or by a nearby defect of the other sign. The initial-state part is from the Kohn–Sham core level in the ground state, and the screening part is the rest, which is negative where the electrons screen the hole better than at the reference. The final state is the one that an SCF with a closed shell reached, and there are no satellites, widths or intensities. Few atoms lie beside a dilute defect, so a shift doesn't show that its peak could be seen. A small v is a vacancy.", "lab_check": "This method missed its lab check, whose mark was a mean miss of 25%. On 36 shifts of a host's atom with one or two known bonds changed, r²SCAN's mean miss was 0.63 eV, or 56% of the measured shifts' mean size (59% in HSE06 and 52% in PBEsol). Of the 34 that were measured at 0.3 eV or more, it gave 33 the right sign and 1 almost no shift, but it gave the smaller shift of Si–H in silicon the wrong sign. All are lines of O, C, Si, Ge or As, so no metal's line was checked, and none was measured at a lone defect in a bulk crystal. They are of the same bond at a surface, at an interface or in a film, where its strain, screening and charge differ. Our shift was too large in 13 of the 14 where our defect was charged (mostly O–H), and too small in 15 of the 22 where it was neutral. On 6 shifts between two forms of a guest, mostly in heavily doped or implanted samples, r²SCAN's mean miss was 2.55 eV (89%), with every sign right. Most of that miss is from two shifts in SiO₂ between forms of opposite charge, which it made about 2.5 times too large.", "known_error": "In our tests in r²SCAN, a cell about twice as large moved 35 shifts at 16 charged defects by a mean 0.02 eV (1.5% of their mean size) and at most 0.08, and 12 shifts at 6 neutral ones by a mean 0.04 eV (6%) and at most 0.15, at a deep defect in silicon. A cutoff of 600 eV with harder PAW files for the light elements moved 20 shifts by a mean 0.01 eV (0.7%). Like atoms' core levels in the perfect cells differ by up to 0.04 eV, and mostly by under 0.01, so a shift of under 0.1 eV means little. Searching 61 defects again, with three times the random moves, found a lower state at 7 of their 183 stable charges (4%).", "notes": ["Any electrons in the empty site are counted in its neighbours' Bader charges, and can be shared out unevenly among like atoms, so only their sum is reliable.", "In our tests on a few gas molecules, the frozen core of this PAW file for Si made Si 2p shifts about 10% larger than all-electron ΔSCF's in PySCF with bonds to F or Cl, and about 20% with bonds to O."], "lines": [{"line": "Si 2p", "atom": "Si1", "which": "the Si whose bonds the defect changes most, or one of several such, which is on or near a site of its own, 1.4 Å from the nearest part of the defect", "neighbours_in_r²SCAN": "3 O at 1.67 to 1.68 Å", "Bader_charge_in_r²SCAN_e": 1.92, "against": "the line of Si in the perfect crystal", "shift_eV": {"r²SCAN": -1.19, "HSE06": -1.15, "PBEsol": -1.0}, "agreement_between_methods": "The three methods agree on the sign. They span 0.19 eV, or 17% of their mean size.", "parts_in_r²SCAN_eV": {"initial_state": -0.47, "screening": -0.72}, "alignment_and_images_included_in_r²SCAN_eV": -0.03, "reference_sites_in_r²SCAN": [{"neighbours": "4 O at 1.62 Å", "Bader_charge_e": 3.19}]}, {"line": "O 1s", "atom": "O5", "which": "of the O at and around the defect, the one with the largest initial-state shift, which is on or near a site of its own, 2.4 Å from the nearest part of the defect", "neighbours_in_r²SCAN": "1 Si at 1.65 Å and 2 Zr at 2.14 to 2.24 Å", "Bader_charge_in_r²SCAN_e": -1.49, "against": "the line of O in the perfect crystal", "shift_eV": {"r²SCAN": 0.2, "HSE06": 0.21, "PBEsol": 0.19}, "agreement_between_methods": "The three methods agree on the sign. They span 0.02 eV, or 10% of their mean size.", "parts_in_r²SCAN_eV": {"initial_state": 0.29, "screening": -0.09}, "alignment_and_images_included_in_r²SCAN_eV": -0.03, "reference_sites_in_r²SCAN": [{"neighbours": "1 Si at 1.62 Å and 2 Zr at 2.13 to 2.28 Å", "Bader_charge_e": -1.48}]}, {"line": "Zr 3d", "atom": "Zr3", "which": "the Zr whose bonds the defect changes most, or one of several such, which is on or near a site of its own, 2.3 Å from the nearest part of the defect", "neighbours_in_r²SCAN": "7 O at 2.11 to 2.28 Å", "Bader_charge_in_r²SCAN_e": 2.66, "against": "the line of Zr in the perfect crystal", "shift_eV": {"r²SCAN": -0.51, "HSE06": -0.53, "PBEsol": -0.48}, "agreement_between_methods": "The three methods agree on the sign. They span 0.05 eV, or 10% of their mean size.", "parts_in_r²SCAN_eV": {"initial_state": -0.18, "screening": -0.33}, "alignment_and_images_included_in_r²SCAN_eV": -0.03, "reference_sites_in_r²SCAN": [{"neighbours": "8 O at 2.13 to 2.28 Å", "Bader_charge_e": 2.75}]}], "structure_in_r²SCAN": {"shape": "A 3-fold site of O is empty.", "largest_force_eV_per_Å": 0.02, "triplet_above_the_closed_shell_at_this_structure_and_k_point_eV": 3.18, "nearest_and_most_shifted_atoms": {"columns": "atom, x, y and z (Å from the defect's middle), Bader charge (e), and initial-state shift (eV; O 1s, Si 2p and Zr 3d) from its own site in the perfect crystal, or for one of the defect's own atoms from its reference", "rows": ["Si1 0.000 1.016 0.964 +1.92 -0.47", "Zr2 0.001 -2.098 -0.401 +2.65 +0.12", "Zr3 0.000 1.258 -1.926 +2.66 -0.18", "O4 0.000 2.372 -0.012 -1.49 -0.11", "O5 0.003 -0.854 -2.257 -1.49 +0.29", "O6 1.210 1.173 2.116 -1.47 -0.20", "O7 -1.211 1.173 2.116 -1.47 -0.20", "O8 2.085 1.197 -1.492 -1.49 +0.03", "O9 -2.086 1.195 -1.493 -1.49 +0.04", "O10 -1.215 -2.079 1.491 -1.49 +0.12", "O11 1.216 -2.081 1.490 -1.49 +0.12", "O12 -2.087 -2.076 -0.841 -1.48 +0.06", "O13 2.089 -2.075 -0.841 -1.48 +0.06", "Si14 0.000 -2.093 2.573 +3.19 +0.04", "O15 3.318 -0.004 0.646 -1.49 -0.01", "O16 -3.320 -0.005 0.646 -1.49 +0.00", "Si17 0.004 -2.056 -3.382 +3.18 +0.16"]}, "primitive_cell_Å": ["3.3114 3.3114 2.9940", "-3.3114 -3.3114 2.9940", "3.3114 -3.3114 -2.9940"], "supercell_matrix": [[-3, -2, -2], [2, 0, -1], [0, -1, 2]], "nearest_image_Å": 13.8}, "run_times": ["r²SCAN relaxation in VASP, with core levels and a triplet's single point (179 atoms): 980 s on 16 vCPUs (AMD EPYC).", "r²SCAN relaxation of the perfect cell in VASP, with core levels (180 atoms): 726 s on 16 vCPUs (AMD EPYC).", "r²SCAN single point in VASP, and its Bader charges in critic2, 2 runs (179 to 180 atoms): 317 to 397 s each on 16 vCPUs (Intel Xeon).", "r²SCAN single points without a core hole and with each, in VASP, from a semilocal warm-up, 4 runs (179 to 180 atoms): 454 to 1,483 s each on 16 vCPUs (AMD EPYC).", "HSE06 single point without a core hole, in VASP, from a semilocal warm-up, 2 runs (179 to 180 atoms): 1,585 to 1,699 s each on 16 vCPUs (AMD EPYC).", "HSE06 single point with a core hole, in VASP, from a semilocal warm-up, 6 runs (179 to 180 atoms): 1,510 to 2,688 s each on 16 vCPUs (AMD EPYC).", "PBEsol single points without a core hole and with each, in VASP, from a semilocal warm-up, 4 runs (179 to 180 atoms): 409 to 732 s each on 16 vCPUs (AMD EPYC).", "PBEsol single point without a core hole, in VASP, from a semilocal warm-up (180 atoms): 254 s on 16 vCPUs (AMD EPYC)."]}